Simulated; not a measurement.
{"material": "amorphous SiO₂/largely crystalline HfO₂ with an oxide layer of 75% B and 25% Ti", "family": "dipole layers between amorphous silica and largely crystalline hafnia", "design": {"dopant": "B", "codopant": "Ti", "share": 25}, "added_cations_1e14_per_cm2": {"B": 5.44, "Ti": 1.81}, "method": "Learned potentials made this structure. NEP89 quenched the two films, and PET-MAD relaxed them, and then, with every mass set to 25 u, melted the middle of the stack at 5000 K, held it at 3200 K for 4.5 ps, cooled it to 1400 K in 9 ps and then to 100 K, and relaxed it. r²SCAN at 500 eV (PAW, Γ point, dipole correction) then relaxed it for up to 12 steps, towards 0.12 eV/Å. Atoms tagged 0 stayed where the potentials put them, and those tagged 2 moved as one body. The undoped stacks' and crystalline oxides' values were calculated beforehand in the DFT code, with the same PAW files. A threshold shift is the vacuum step of a blank, which is the same stack with a layer of HfO₂, less this stack's.", "check_against_measurements": "This method missed its check: for six elements, differences between mean shifts were 0.32 V off, where 0.25 was allowed and predicting no change gives 0.44. That supports a large change's direction, and not its size. The other quantities are unchecked. No measured shift was compared for B. Measured with Ti alone, in other stacks: about +0.25 V for 1 nm of its oxide (Maeng et al., Applied Physics Letters 96, 082905, 2010).", "limits": "There is no silicon channel, gate metal or fixed charge, and the layer was put at the interface by hand. The potentials have no explicit long-range electrostatics. PET-MAD's energies favour large dipoles more than r²SCAN's do, so it probably exaggerates differences between layers. The slab's free faces can set its gap. The melt's height is fixed by an assumed volume for each oxide, which the added thickness mostly repeats.", "note": "This is one small glass. Its step scatters from glass to glass by 0.6 to 1.2 V, depending on the layer, so only the mean of many is a prediction. A state's shares are as the DFT code divides it among the atoms, and another division would give other shares.", "zero_of_the_shifts": "The blank only adds HfO₂ to HfO₂, which should shift nothing, yet its vacuum step lies 0.26 ± 0.05 V from that of the stack with no layer, for an unknown cause. So the zero of these shifts is unsure by about that much, and those from the blank were mostly more negative than the measured ones. This layer's mean shift is negative from the blank and positive from the stack with no layer, so the calculation doesn't show which way it moves a threshold.", "threshold_shift_of_all_cells_V": {"mean": -0.088, "standard_error": 0.072, "cells": 128, "mean_from_the_stack_with_no_layer": 0.177}, "r2SCAN": {"vacuum_step_hafnia_less_silica_eV": -3.502, "slab_gap_eV": 2.37, "highest_filled_state_shares": {"O": 0.96, "Si": 0.03, "Hf": 0.01, "B": 0.0, "Ti": 0.0}, "lowest_empty_state_shares": {"O": 0.19, "Si": 0.0, "Hf": 0.05, "B": 0.0, "Ti": 0.75}, "threshold_shift_V": 2.448, "largest_force_left_eV_per_angstrom": 0.063, "dopants": {"B": {"effective_coordination_number": 2.8, "oxygen_bond_angstrom": 1.351, "share_of_its_oxygens_on_Si": 0.27, "share_of_its_oxygens_on_Hf": 0.6}, "Ti": {"effective_coordination_number": 4.33, "oxygen_bond_angstrom": 1.862, "share_of_its_oxygens_on_Si": 0.44, "share_of_its_oxygens_on_Hf": 0.56}}, "Si_O_Si_bridges": 41, "oxygens_on_one_Si": 14, "O_O_bonds": 0}, "structure_from_the_learned_potentials": {"cell_angstrom": [10.5, 10.5, 29.0], "elements": "O Si O O O Si Si Si Si O O Si O O Si O O Si O O O Si O O O O O Si Si Si O O O O O Si O Si O Si O O O Si Si O O O Si Si O O Si O Si O O O O O O Si O O Si O O O O O O Si Hf O O Hf O Hf O Hf O O Hf O Hf O O O O O Hf Hf Hf O O Hf O O O Hf O Hf O Hf O O O O Hf Hf Hf Hf O Hf O O O Hf O O O O O Hf O Hf O O O O Hf O O O O Hf O O O O O Hf O O O O B O O O B O O O B O B O O O O Ti Ti B B", "tags": "000101101000011110101101111000110100010111000001100111101000011001010111222211211122221111112221221122221111221112222112212122111112211121222211111111111111111111111", "positions_angstrom": [[9.705, 2.914, 5.42], [5.353, 4.503, 6.83], [2.316, 9.972, 5.944], [6.234, 3.714, 10.706], [0.91, 6.389, 7.76], [8.727, 7.652, 12.432], [4.894, 9.202, 11.387], [0.956, 6.766, 6.161], [2.451, 7.56, 11.433], [6.154, 0.969, 8.026], [7.594, 1.298, 5.858], [10.492, 2.656, 8.57], [0.578, 3.699, 7.474], [7.582, 0.896, 11.03], [3.096, 0.807, 11.226], [1.574, 7.399, 10.071], [2.048, 10.314, 10.436], [9.18, 1.547, 6.196], [5.413, 9.846, 9.995], [6.654, 5.392, 6.451], [0.785, 4.166, 11.903], [0.879, 1.432, 13.21], [1.204, 1.643, 8.948], [0.653, 10.46, 13.794], [10.087, 7.373, 13.242], [4.103, 10.406, 12.12], [7.491, 7.216, 13.434], [7.882, 5.614, 7.456], [3.874, 9.891, 6.481], [2.011, 6.292, 8.946], [2.476, 6.103, 12.114], [7.736, 8.966, 9.806], [5.508, 2.968, 6.313], [3.95, 7.96, 11.013], [10.183, 0.298, 5.846], [0.75, 9.684, 6.41], [4.953, 0.424, 5.778], [7.672, 7.352, 9.724], [9.308, 1.839, 7.795], [2.215, 4.7, 11.38], [9.904, 10.435, 10.084], [3.505, 3.788, 11.705], [0.666, 5.363, 5.338], [6.073, 1.426, 6.46], [3.725, 6.947, 6.643], [9.153, 5.271, 6.612], [5.13, 4.514, 8.451], [2.155, 4.891, 9.743], [9.979, 3.286, 11.53], [10.303, 4.247, 6.153], [4.221, 5.457, 6.186], [9.887, 3.29, 9.909], [0.847, 0.096, 9.384], [5.95, 8.656, 12.48], [6.311, 4.78, 9.554], [3.804, 10.355, 8.045], [8.736, 9.269, 12.166], [2.442, 7.147, 5.707], [4.506, 8.368, 6.406], [0.769, 9.697, 8.043], [0.193, 8.203, 5.944], [0.331, 7.744, 16.336], [10.25, 1.783, 12.104], [7.91, 7.113, 8.107], [4.909, 0.551, 8.995], [0.639, 8.609, 17.737], [7.689, 4.542, 8.678], [4.051, 1.506, 10.045], [3.37, 6.848, 8.24], [1.923, 8.566, 12.552], [8.669, 6.909, 10.967], [8.474, 10.076, 10.767], [0.985, 6.535, 23.224], [0.977, 2.533, 21.656], [0.985, 5.058, 21.84], [4.483, 1.281, 23.236], [9.723, 8.58, 20.033], [4.624, 6.991, 16.296], [2.735, 5.385, 23.656], [1.068, 2.167, 19.529], [4.081, 2.89, 15.719], [8.433, 6.062, 18.688], [6.233, 3.945, 22.13], [6.235, 0.133, 23.662], [0.982, 1.278, 23.236], [7.981, 10.312, 21.842], [6.277, 3.79, 19.924], [2.827, 1.234, 19.582], [5.043, 8.651, 17.57], [6.015, 5.831, 16.98], [7.875, 2.435, 19.47], [4.462, 2.266, 19.58], [7.984, 6.534, 23.226], [4.48, 7.782, 21.648], [0.983, 10.313, 21.834], [2.64, 4.845, 18.248], [2.732, 2.575, 23.61], [7.978, 2.535, 21.65], [0.999, 5.899, 18.979], [7.892, 7.823, 19.502], [6.236, 7.824, 23.604], [7.983, 1.283, 23.234], [4.484, 10.31, 21.847], [2.733, 3.943, 22.134], [8.066, 1.006, 18.069], [7.959, 9.018, 17.916], [0.735, 2.485, 14.454], [4.86, 1.384, 17.481], [6.233, 9.196, 22.132], [9.732, 9.199, 22.12], [6.994, 2.499, 12.063], [6.344, 10.378, 17.985], [6.162, 1.176, 19.667], [4.484, 6.529, 23.231], [2.727, 7.827, 23.601], [9.726, 2.579, 23.612], [7.979, 7.784, 21.641], [1.022, 7.795, 19.518], [2.749, 8.737, 19.986], [9.734, 5.39, 23.654], [4.483, 5.058, 21.841], [6.721, 0.034, 15.908], [9.734, 7.83, 23.591], [4.556, 7.915, 19.468], [4.48, 2.531, 21.651], [2.732, 9.196, 22.126], [10.027, 1.205, 16.06], [3.54, 6.667, 18.267], [9.726, 3.395, 19.848], [6.217, 9.114, 19.914], [9.872, 4.636, 17.711], [9.735, 0.135, 23.652], [6.234, 5.383, 23.654], [7.894, 3.769, 17.941], [6.117, 6.561, 19.627], [9.631, 10.292, 17.31], [2.729, 0.133, 23.655], [2.858, 3.865, 20.008], [7.983, 5.062, 21.839], [0.986, 7.784, 21.638], [6.23, 2.576, 23.605], [9.732, 3.947, 22.135], [5.267, 2.871, 13.029], [8.573, 3.693, 12.184], [9.86, 3.569, 16.076], [6.359, 6.378, 9.994], [10.358, 2.428, 15.528], [10.325, 6.259, 16.643], [2.279, 1.615, 12.377], [3.692, 4.398, 13.962], [3.705, 4.16, 15.271], [4.366, 3.578, 17.966], [0.085, 0.663, 18.861], [9.831, 8.855, 15.693], [6.25, 7.783, 13.499], [3.381, 5.192, 16.166], [7.04, 0.722, 14.894], [5.398, 7.514, 14.57], [7.378, 1.398, 13.907], [1.634, 7.819, 15.354], [1.169, 3.475, 17.94], [0.727, 8.657, 13.88], [6.75, 5.167, 18.5], [4.461, 2.581, 16.969], [4.183, 3.633, 12.888]]}, "structure_after_r2SCAN": {"cell_angstrom": [10.5, 10.5, 29.0], "elements": "O Si O O O Si Si Si Si O O Si O O Si O O Si O O O Si O O O O O Si Si Si O O O O O Si O Si O Si O O O Si Si O O O Si Si O O Si O Si O O O O O O Si O O Si O O O O O O Si Hf O O Hf O Hf O Hf O O Hf O Hf O O O O O Hf Hf Hf O O Hf O O O Hf O Hf O Hf O O O O Hf Hf Hf Hf O Hf O O O Hf O O O O O Hf O Hf O O O O Hf O O O O Hf O O O O O Hf O O O O B O O O B O O O B O B O O O O Ti Ti B B", "tags": "000101101000011110101101111000110100010111000001100111101000011001010111222211211122221111112221221122221111221112222112212122111112211121222211111111111111111111111", "positions_angstrom": [[9.705, 2.914, 5.42], [5.353, 4.503, 6.83], [2.316, 9.972, 5.944], [6.276, 3.705, 10.695], [0.91, 6.389, 7.76], [8.858, 7.655, 12.375], [4.967, 9.179, 11.35], [0.956, 6.766, 6.161], [2.553, 7.538, 11.4], [6.154, 0.969, 8.026], [7.594, 1.298, 5.858], [10.492, 2.656, 8.57], [0.578, 3.699, 7.474], [7.626, 0.887, 11.042], [3.149, 0.763, 11.191], [1.615, 7.401, 10.086], [2.089, 10.291, 10.405], [9.18, 1.547, 6.196], [5.452, 9.846, 9.966], [6.654, 5.392, 6.451], [0.858, 4.169, 11.915], [0.98, 1.432, 13.146], [1.204, 1.643, 8.948], [0.726, 10.465, 13.742], [10.224, 7.391, 13.191], [4.149, 10.357, 12.094], [7.624, 7.211, 13.375], [7.882, 5.614, 7.456], [3.874, 9.891, 6.481], [2.011, 6.292, 8.946], [2.553, 6.1, 12.116], [7.765, 8.96, 9.826], [5.508, 2.968, 6.313], [4.056, 7.909, 10.986], [10.183, 0.298, 5.846], [0.75, 9.684, 6.41], [4.953, 0.424, 5.778], [7.71, 7.346, 9.718], [9.308, 1.839, 7.795], [2.281, 4.699, 11.375], [9.943, 10.45, 10.092], [3.579, 3.791, 11.702], [0.666, 5.363, 5.338], [6.073, 1.426, 6.46], [3.725, 6.947, 6.643], [9.153, 5.271, 6.612], [5.13, 4.514, 8.451], [2.185, 4.896, 9.748], [10.042, 3.314, 11.529], [10.303, 4.247, 6.153], [4.221, 5.457, 6.186], [9.918, 3.31, 9.915], [0.875, 0.096, 9.371], [6.058, 8.657, 12.426], [6.318, 4.783, 9.546], [3.804, 10.355, 8.045], [8.827, 9.273, 12.156], [2.442, 7.147, 5.707], [4.506, 8.368, 6.406], [0.769, 9.697, 8.043], [0.193, 8.203, 5.944], [0.701, 7.751, 16.288], [10.306, 1.809, 12.109], [7.91, 7.113, 8.107], [4.909, 0.551, 8.995], [1.082, 8.613, 17.677], [7.689, 4.542, 8.678], [4.085, 1.51, 10.048], [3.37, 6.848, 8.24], [2.07, 8.595, 12.5], [8.768, 6.91, 10.921], [8.521, 10.074, 10.759], [1.401, 6.463, 23.148], [1.393, 2.46, 21.58], [1.401, 4.986, 21.764], [4.899, 1.209, 23.161], [10.137, 8.501, 19.949], [4.893, 6.988, 16.242], [3.151, 5.312, 23.581], [1.443, 2.134, 19.455], [4.296, 2.876, 15.676], [8.776, 6.026, 18.59], [6.649, 3.872, 22.054], [6.651, 0.06, 23.587], [1.398, 1.205, 23.16], [8.397, 10.239, 21.766], [6.674, 3.735, 19.865], [3.205, 1.216, 19.474], [5.391, 8.62, 17.517], [6.315, 5.835, 16.918], [8.266, 2.39, 19.378], [4.848, 2.231, 19.493], [8.4, 6.461, 23.151], [4.896, 7.709, 21.573], [1.399, 10.241, 21.759], [3.004, 4.809, 18.195], [3.148, 2.502, 23.535], [8.394, 2.462, 21.575], [1.354, 5.843, 18.963], [8.286, 7.777, 19.426], [6.652, 7.752, 23.528], [8.399, 1.21, 23.159], [4.9, 10.237, 21.772], [3.149, 3.87, 22.059], [8.411, 0.99, 17.951], [8.327, 8.996, 17.88], [0.967, 2.492, 14.392], [5.228, 1.375, 17.374], [6.649, 9.124, 22.056], [10.148, 9.126, 22.045], [7.082, 2.52, 12.024], [6.701, 10.344, 17.888], [6.539, 1.129, 19.574], [4.9, 6.456, 23.156], [3.143, 7.754, 23.526], [10.142, 2.506, 23.537], [8.395, 7.712, 21.566], [1.452, 7.75, 19.431], [3.163, 8.714, 19.944], [10.15, 5.317, 23.578], [4.899, 4.985, 21.765], [7.076, -0.06, 15.825], [10.15, 7.757, 23.516], [4.954, 7.874, 19.405], [4.896, 2.458, 21.576], [3.148, 9.123, 22.051], [10.47, 1.212, 16.121], [3.827, 6.669, 18.256], [10.11, 3.387, 19.79], [6.616, 9.058, 19.862], [10.242, 4.643, 17.681], [10.151, 0.062, 23.576], [6.65, 5.31, 23.579], [8.253, 3.737, 17.88], [6.497, 6.509, 19.555], [9.998, 10.272, 17.288], [3.145, 0.06, 23.58], [3.272, 3.824, 19.948], [8.399, 4.989, 21.763], [1.402, 7.711, 21.562], [6.646, 2.503, 23.53], [10.148, 3.874, 22.06], [5.349, 2.814, 12.996], [8.643, 3.735, 12.192], [10.184, 3.564, 16.074], [6.407, 6.369, 10.032], [10.695, 2.432, 15.521], [10.73, 6.263, 16.637], [2.362, 1.607, 12.32], [3.892, 4.43, 13.938], [3.946, 4.154, 15.232], [4.757, 3.564, 17.897], [0.377, 0.644, 18.91], [10.128, 8.83, 15.719], [6.395, 7.789, 13.426], [3.666, 5.182, 16.154], [7.319, 0.702, 14.837], [5.569, 7.52, 14.52], [7.591, 1.47, 13.902], [1.927, 7.84, 15.235], [1.547, 3.45, 17.881], [0.887, 8.666, 13.805], [7.09, 5.129, 18.397], [4.787, 2.568, 16.887], [4.301, 3.626, 12.848]]}, "run_times": ["melt and quench of 2 cells with the learned potential PET-MAD, 64 runs (165 atoms): 2,406 to 5,073 s each on 4 vCPUs (AMD EPYC, Intel Xeon).", "r²SCAN relaxation, 128 runs (165 atoms): 118 to 1,093 s each on 16 vCPUs (AMD EPYC, Intel Xeon).", "HSE06 single point, 4 runs (165 atoms): 463 to 652 s each on 16 vCPUs (AMD EPYC, Intel Xeon)."]}